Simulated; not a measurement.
{"material": "amorphous LaAlO₃", "defect": "Fe in place of Al", "method": "These results are calculated by density functional theory, in the hybrid HSE06 unless a key names another functional. The film is modelled by 6 periodic cells, with no surface, which were chosen from 8 for a low energy and a wide gap. First the learned potential PET-MAD-S 1.6 quenched them from the melt at about 60 K/ps, with springs to keep hot anions from pairing. r²SCAN then aged each by keeping whichever of over 100 local disturbances lowered it, and r²SCAN+rVV10 relaxed it to zero stress. Plain r²SCAN then relaxed its atoms once more. Each site is a random Al atom of a cell. The film only relaxes about the defect, and isn't melted or annealed with it, so an impurity that was there during growth may be bonded otherwise. Our plane-wave PAW DFT code relaxed each charge at fixed volume and spin, first in r²SCAN (500 eV) from distorted starts and from the neighbouring charges' structures, and then in HSE06 (450 eV) from the best of those, at the k-point (¼, ¼, ¼), with Γ too for the band edges. Spin–orbit coupling and zero-point motion are left out. Charged cells have Kumagai and Oba's correction, and vertical levels that of Gake et al., both in our own code, with the film's dielectric constants from perturbation theory in r²SCAN, at Γ in one to three of its cells.", "known_error": "In our tests, mostly on vacancies, H and main-group guests in oxides and nitrides, a site's thermodynamic level in HSE06 moved by 0.05 eV in VASP at the same structures (root mean square), by 0.2 in a cell four times as large, and by 0.2 with 60% more starts, which moved a mean of six sites by 0.1. Most hardly moved, and a few by 1 eV or more. Those starts moved HSE06's vertical levels by 0.4 eV, and formation energies in both HSE06 and r²SCAN by 0.2, apart from two sites in Si₃N₄. Where we compared them, HSE06's gaps of such cells lay from about 1.5 eV under measured ones (SiO₂ and AlN) to about 1 over (Nb₂O₅), so whether a level near an edge is in a real film's gap isn't settled.", "check_against_measurements": "In HSE06, eleven vertical levels in amorphous oxides were 0.9 eV from measured absorption, photoemission and detrapping energies (root mean square), which misses our bar of 0.6, though an absorption also has the attraction that these leave out. The error in a change was 1.2 eV, against 2.1 for predicting none. HSE06's thermodynamic levels in two silicate glasses failed against redox potentials in melts: under 80% of pairs were in order, and changes were worse than predicting none. A melt compensates each charge and these cells don't, and the errors follow the defect's charge, by about 1 eV for each unit.", "definitions": "A level is the Fermi level at which two relaxed charges are equal in energy, whatever barrier lies between them. A vertical level keeps the atoms of its first charge, and has no attraction between electron and hole. Each method's edges are its own highest filled and lowest empty levels of the same cell with nothing added. They can be tail states, and they and the film's own traps can lie on the miscoordinated atoms that a fast quench leaves. U is the level at which a charge gains an electron less that at which it loses one. It is given only at sites where every carrier is on or beside the defect, and the spin on the Fe changes in both steps with no bond between anions made or broken, so its mean needn't be the difference of the mean levels. A carrier counts as spread if under about half of it lies in a sphere of 15 atoms' volume. So small a cell can't hold a shallow, hydrogen-like state. A state with no unpaired electron is spin-restricted. Each method has its own state of each charge, which is the lowest that it found, except that one with a spread carrier has to be 0.7 eV lower to count, and one with a carrier trapped elsewhere 0.5 eV. Charges that weren't tried can be lower, as the film itself can trap further carriers. A bond is any contact within 0.45 Å of the covalent radii's sum that no third atom bridges at over 80°. Formation energies have the Fermi level at the method's own valence edge, and exchange atoms with bcc Fe and fcc Al. They leave out what the glass itself gained, where undoing the defect shows a gain. If the Fe held all the change, its formal valence would be the charge plus 3. An atom's spin or share is that in its Voronoi cell.", "charges_tried": ["+1", "0", "−1", "−2"], "site": "3 of 6", "place_angstrom": [7.41, 11.11, 5.25], "bonds_of_the_Al_that_was_there_in_r2scan": "O at 1.81, O at 1.82, O at 1.83, O at 1.86, O at 2.06 Å", "the_host_cells_atoms_by_number_of_bonds_in_r2scan": {"Al": {"4": 19, "5": 2}, "La": {"6": 5, "7": 14, "8": 1, "9": 1}, "O": {"3": 23, "4": 38, "5": 2}}, "structure_before_relaxing_made_from_the_r2scan_host": {"lattice_angstrom": [[11.332, 0.289, -0.009], [0.288, 11.696, -0.043], [-0.014, -0.048, 11.391]], "positions_angstrom": {"Al1": [4.22, 6.89, 7.41], "Al2": [6.36, 9.76, 7.39], "Al3": [9.14, 10.61, 2.64], "Al4": [6.61, 5.69, 11.42], "Al5": [6.02, 2.15, 4.17], "Al6": [5.39, 3.03, 1.18], "Al7": [9.27, 9.07, 5.25], "Al8": [6.73, 0.78, 8.24], "Al9": [10.69, 9.24, 0.41], "Al10": [2.46, 10.74, 2.76], "Al11": [1.83, 2.21, 9.28], "Al12": [9.64, 5.77, 4.71], "Al13": [2.27, 3.76, 0.57], "Al14": [2.52, 9.67, 0.08], "Al15": [8.37, 2.14, 6.21], "Al16": [7.69, 10.4, 10.29], "Al17": [0.33, 8.42, 3.4], "Al18": [1.83, 5.72, 2.81], "Al19": [10.42, 1.6, 8.35], "Al20": [4.08, 7.48, 1.73], "La21": [7.16, 7.53, 2.71], "La22": [0.74, 7.24, 6.71], "La23": [10.28, 5.28, 1.05], "La24": [4.07, 8.84, 4.82], "La25": [1.41, 10.44, 8.62], "La26": [11.18, 1.09, 0.65], "La27": [5.16, 8.24, 10.09], "La28": [1.58, 6.44, 10.12], "La29": [5.7, 11.02, 2.06], "La30": [7.32, 6.85, 6.57], "La31": [8.86, 7.44, 9.9], "La32": [4.57, 4.0, 8.62], "La33": [3.71, 0.55, 6.22], "La34": [1.33, 3.65, 6.16], "La35": [4.19, 0.34, 10.24], "La36": [10.05, 4.83, 7.87], "La37": [11.36, 0.13, 5.2], "La38": [4.44, 5.01, 4.81], "La39": [2.5, 2.06, 3.14], "La40": [8.19, 2.7, 10.36], "La41": [8.75, 2.63, 3.09], "O42": [0.9, 5.41, 8.15], "O43": [11.14, 5.66, 5.6], "O44": [5.4, 5.62, 7.05], "O45": [6.68, 6.4, 9.81], "O46": [0.99, 8.23, 8.74], "O47": [1.59, 5.32, 1.06], "O48": [2.4, 3.65, 10.2], "O49": [7.17, 2.9, 5.22], "O50": [5.68, 11.31, 8.11], "O51": [2.44, 10.52, 6.48], "O52": [1.12, 2.66, 1.25], "O53": [5.78, 10.42, 5.69], "O54": [2.11, 4.34, 3.9], "O55": [7.66, 9.73, 2.36], "O56": [4.38, 2.38, 4.61], "O57": [1.89, 9.23, 3.41], "O58": [7.91, 9.44, 6.34], "O59": [3.21, 10.84, 1.17], "O60": [9.77, 1.91, 5.15], "O61": [5.22, 8.37, 7.45], "O62": [3.37, 9.92, 9.95], "O63": [4.96, 8.77, 2.56], "O64": [3.75, 3.53, 1.46], "O65": [8.91, 7.47, 4.58], "O66": [0.89, 0.22, 2.89], "O67": [9.0, 2.55, 7.82], "O68": [10.5, 9.46, 2.22], "O69": [1.67, 1.52, 5.32], "O70": [3.71, 6.55, 9.04], "O71": [6.22, 3.98, 11.37], "O72": [3.38, 6.54, 3.02], "O73": [3.4, 4.09, 6.66], "O74": [10.83, 7.5, 11.33], "O75": [9.23, 0.47, 2.06], "O76": [9.17, 9.74, -0.37], "O77": [10.13, 1.41, 10.04], "O78": [1.7, 0.75, 10.23], "O79": [11.07, 11.86, 7.42], "O80": [11.04, 9.12, 5.07], "O81": [8.59, 5.1, 5.97], "O82": [5.89, 6.99, 4.61], "O83": [8.08, 6.33, 0.85], "O84": [9.42, 4.93, 10.08], "O85": [7.49, 0.6, 6.64], "O86": [9.46, 3.07, 0.93], "O87": [0.76, 9.86, 11.37], "O88": [0.43, 2.48, 8.23], "O89": [7.25, 9.23, 8.97], "O90": [6.58, 0.5, 3.95], "O91": [6.18, 2.37, 8.69], "O92": [3.1, 7.04, 6.08], "O93": [3.8, 11.29, 3.76], "O94": [7.56, 0.32, 9.71], "O95": [3.06, 8.03, 0.41], "O96": [5.42, 6.73, 0.87], "O97": [9.02, 10.65, 4.44], "O98": [5.25, 1.35, 0.69], "O99": [0.45, 6.73, 3.13], "O100": [9.46, 4.92, 3.2], "O101": [3.29, 1.79, 8.36], "O102": [9.52, 7.13, 7.76], "O103": [6.15, 10.3, -0.23], "O104": [6.32, 3.06, 2.68], "Fe105": [7.41, 11.11, 5.25]}}, "gap_in_hse06_ev": 5.32, "gap_in_r2scan_ev": 4.25, "levels": [{"charges": "+1/0", "above_valence_edge_in_hse06_ev": 0.77, "below_conduction_edge_in_hse06_ev": 4.55, "above_valence_edge_in_r2scan_ev": 0.66}, {"charges": "0/−1", "above_valence_edge_in_hse06_ev": 2.99, "below_conduction_edge_in_hse06_ev": 2.33, "above_valence_edge_in_r2scan_ev": 2.53}, {"charges": "−1/−2", "above_valence_edge_in_hse06_ev": 5.09, "below_conduction_edge_in_hse06_ev": 0.23, "above_valence_edge_in_r2scan_ev": 4.0}], "vertical_levels": [{"from_charge": "+1", "to_charge": "0", "above_valence_edge_in_hse06_ev": 2.38, "below_conduction_edge_in_hse06_ev": 2.95}, {"from_charge": "0", "to_charge": "−1", "above_valence_edge_in_hse06_ev": 4.2, "below_conduction_edge_in_hse06_ev": 1.12}, {"from_charge": "−1", "to_charge": "0", "above_valence_edge_in_hse06_ev": 1.73, "below_conduction_edge_in_hse06_ev": 3.6}, {"from_charge": "−2", "to_charge": "−1", "above_valence_edge_in_hse06_ev": 3.64, "below_conduction_edge_in_hse06_ev": 1.68}], "u_by_charge_in_hse06_ev": {"0": 2.22, "−1": 2.1}, "states_in_hse06": [{"charge": "+1", "unpaired_electrons": 4, "carriers": "on or beside the defect", "lowest_of_the_charges_tried_at_fermi_levels": "below 0.77 eV", "formation_energy_in_r2scan_ev": 3.47, "correction_included_in_hse06_ev": 0.17, "bonds_of_the_added_Fe": "O at 1.79, O at 1.82, O at 1.85, O at 1.87, O at 1.98 Å", "atoms_with_most_spin": [{"atom": "Fe105", "spin": 3.51}, {"atom": "O85", "spin": 0.17, "from_the_added_atom_angstrom": 2.0, "bonds": "Al at 1.78, Al at 1.81, Fe at 1.98 Å"}, {"atom": "O90", "spin": 0.13, "from_the_added_atom_angstrom": 1.8, "bonds": "Fe at 1.79, Al at 1.80, La at 2.54 Å"}], "other_minima": [{"uncorrected_energy_over_this_in_hse06_ev": -0.08, "unpaired_electrons": 6, "carriers": "some trapped elsewhere in the film"}], "unpaired_electrons_tried_in_either_method": [0, 2, 4, 6], "starts": {"HSE06": 2, "r²SCAN": 16}, "largest_force_ev_per_angstrom": 0.037, "relaxed_positions_of_atoms_that_moved_over_0.15_angstrom": {"Al7": [9.39, 8.85, 5.62], "La30": [7.19, 6.85, 6.46], "La31": [9.01, 7.6, 9.61], "La34": [1.23, 3.58, 6.06], "O42": [0.65, 5.51, 8.31], "O45": [6.86, 6.59, 9.87], "O49": [7.3, 2.85, 5.17], "O52": [1.26, 2.54, 1.21], "O58": [7.75, 9.47, 6.31], "O73": [3.22, 4.17, 6.67], "O75": [9.32, 0.44, 2.22], "O83": [8.1, 6.33, 1.0], "O84": [9.3, 5.02, 10.0], "O97": [9.09, 10.52, 4.6], "O102": [9.6, 7.87, 7.2], "O104": [6.4, 2.9, 2.64], "Fe105": [7.39, 10.94, 5.25]}}, {"charge": "0", "unpaired_electrons": 5, "carriers": "on or beside the defect", "lowest_of_the_charges_tried_at_fermi_levels": "above 0.77 eV and below 2.99 eV", "formation_energy_in_r2scan_ev": 4.13, "bonds_of_the_added_Fe": "O at 1.89, O at 1.92, O at 1.92, O at 1.99, O at 2.15 Å", "atoms_with_most_spin": [{"atom": "Fe105", "spin": 4.23}, {"atom": "O53", "spin": 0.18, "from_the_added_atom_angstrom": 1.9, "bonds": "Al at 1.92, Fe at 1.92, La at 2.44, La at 2.57 Å"}, {"atom": "O90", "spin": 0.18, "from_the_added_atom_angstrom": 1.9, "bonds": "Al at 1.76, Fe at 1.89, La at 2.45, La at 3.10 Å"}, {"atom": "O85", "spin": 0.15, "from_the_added_atom_angstrom": 1.9, "bonds": "Al at 1.78, Al at 1.83, Fe at 1.92 Å"}], "unpaired_electrons_tried_in_either_method": [1, 3, 5], "starts": {"HSE06": 1, "r²SCAN": 15}, "largest_force_ev_per_angstrom": 0.022}, {"charge": "−1", "unpaired_electrons": 4, "carriers": "on or beside the defect", "lowest_of_the_charges_tried_at_fermi_levels": "above 2.99 eV and below 5.09 eV", "formation_energy_in_r2scan_ev": 6.66, "correction_included_in_hse06_ev": 0.04, "bonds_of_the_added_Fe": "O at 1.99, O at 2.02, O at 2.04, O at 2.06, O at 2.33 Å", "atoms_with_most_spin": [{"atom": "Fe105", "spin": 3.67}], "unpaired_electrons_tried_in_either_method": [0, 2, 4], "starts": {"HSE06": 1, "r²SCAN": 15}, "largest_force_ev_per_angstrom": 0.022, "relaxed_positions_of_atoms_that_moved_over_0.15_angstrom": {"O58": [7.92, 9.26, 6.36], "O90": [6.58, 0.69, 3.63], "O97": [9.22, 10.63, 4.42], "O104": [6.25, 3.28, 2.71], "Fe105": [7.37, 11.14, 5.09]}}, {"charge": "−2", "unpaired_electrons": 3, "carriers": "on or beside the defect", "lowest_of_the_charges_tried_at_fermi_levels": "above 5.09 eV", "formation_energy_in_r2scan_ev": 10.66, "correction_included_in_hse06_ev": 0.32, "bonds_of_the_added_Fe": "O at 1.93, O at 2.04, O at 2.12, O at 2.37, O at 2.38 Å", "atoms_with_most_spin": [{"atom": "Fe105", "spin": 3.25}], "other_minima": [{"uncorrected_energy_over_this_in_hse06_ev": 0.33, "unpaired_electrons": 5, "carriers": "some trapped elsewhere in the film"}], "unpaired_electrons_tried_in_either_method": [1, 3, 5], "starts": {"HSE06": 2, "r²SCAN": 14}, "largest_force_ev_per_angstrom": 0.043, "relaxed_positions_of_atoms_that_moved_over_0.15_angstrom": {"O53": [5.55, 10.39, 5.89], "O55": [7.75, 9.76, 2.08], "O58": [7.9, 9.25, 6.38], "O90": [6.68, 0.73, 3.55], "O97": [9.13, 10.6, 4.33], "O104": [6.22, 3.33, 2.75], "Fe105": [7.12, 10.93, 4.89]}}]}